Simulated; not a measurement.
{"material": "amorphous SiO₂/largely crystalline HfO₂ with an oxide layer of 75% Ta and 25% Y", "family": "dipole layers between amorphous silica and largely crystalline hafnia", "design": {"dopant": "Ta", "codopant": "Y", "share": 25}, "added_cations_1e14_per_cm2": {"Ta": 5.44, "Y": 1.81}, "method": "Learned potentials made this structure. NEP89 quenched the two films, and PET-MAD relaxed them, and then, with every mass set to 25 u, melted the middle of the stack at 5000 K, held it at 3200 K for 4.5 ps, cooled it to 1400 K in 9 ps and then to 100 K, and relaxed it. r²SCAN at 500 eV (PAW, Γ point, dipole correction) then relaxed it for up to 12 steps, towards 0.12 eV/Å. Atoms tagged 0 stayed where the potentials put them, and those tagged 2 moved as one body. The undoped stacks' and crystalline oxides' values were calculated beforehand in the DFT code, with the same PAW files. A threshold shift is the vacuum step of a blank, which is the same stack with a layer of HfO₂, less this stack's.", "check_against_measurements": "This method missed its check: for six elements, differences between mean shifts were 0.32 V off, where 0.25 was allowed and predicting no change gives 0.44. That supports a large change's direction, and not its size. The other quantities are unchecked. Measured with Y alone, in other stacks: −0.14 V for 0.1 nm of its oxide, and −0.22 V for 0.7 nm (Zheng et al., IEEE Transactions on Electron Devices, 2022).", "limits": "There is no silicon channel, gate metal or fixed charge, and the layer was put at the interface by hand. The potentials have no explicit long-range electrostatics. PET-MAD's energies favour large dipoles more than r²SCAN's do, so it probably exaggerates differences between layers. The slab's free faces can set its gap. The melt's height is fixed by an assumed volume for each oxide, which the added thickness mostly repeats.", "note": "This is one small glass. Its step scatters from glass to glass by 0.6 to 1.2 V, depending on the layer, so only the mean of many is a prediction. A state's shares are as the DFT code divides it among the atoms, and another division would give other shares.", "zero_of_the_shifts": "The blank only adds HfO₂ to HfO₂, which should shift nothing, yet its vacuum step lies 0.26 ± 0.05 V from that of the stack with no layer, for an unknown cause. So the zero of these shifts is unsure by about that much, and those from the blank were mostly more negative than the measured ones. This layer's mean shift is negative from the blank and positive from the stack with no layer, so the calculation doesn't show which way it moves a threshold.", "threshold_shift_of_all_cells_V": {"mean": -0.207, "standard_error": 0.069, "cells": 126, "mean_from_the_stack_with_no_layer": 0.056}, "r2SCAN": {"vacuum_step_hafnia_less_silica_eV": -0.74, "slab_gap_eV": 3.16, "highest_filled_state_shares": {"Si": 0.0, "O": 0.95, "Hf": 0.05, "Y": 0.0, "Ta": 0.0}, "lowest_empty_state_shares": {"Si": 0.0, "O": 0.33, "Hf": 0.03, "Y": 0.02, "Ta": 0.62}, "threshold_shift_V": -1.565, "largest_force_left_eV_per_angstrom": 0.065, "dopants": {"Ta": {"effective_coordination_number": 5.2, "oxygen_bond_angstrom": 1.959, "share_of_its_oxygens_on_Si": 0.36, "share_of_its_oxygens_on_Hf": 0.5}, "Y": {"effective_coordination_number": 5.9, "oxygen_bond_angstrom": 2.287, "share_of_its_oxygens_on_Si": 0.43, "share_of_its_oxygens_on_Hf": 0.5}}, "Si_O_Si_bridges": 43, "oxygens_on_one_Si": 10, "O_O_bonds": 0}, "structure_from_the_learned_potentials": {"cell_angstrom": [10.5, 10.5, 30.0], "elements": "Si O Si Si Si O O Si O O Si O O O O O Si O Si O O O O Si O Si Si O O O O Si O O O Si Si Si O O O Si Si Si Si O Si O O O O O O Si O O Si O O O O O O O O O Si O O Si O O Hf Hf O O O O Hf O Hf O O O O O O O Hf O O O O Hf Hf O O O Hf Hf O O Hf Hf O O O Hf O O O O O O O Hf Hf O Hf O O O O O O O O Hf O Hf O Hf Hf O O Hf O Hf O Hf O Hf Hf O O O O Y Ta Y O O O Ta O O O O Ta O Ta O O O O Ta O O O Ta", "tags": "00010100000110000111010101100011010000111011011010101100001101001110101121222121112211121121222212212221221122112221221111221112121121122122111111111111111111111111111111", "positions_angstrom": [[4.517, 4.554, 6.363], [3.075, 4.313, 7.056], [4.161, 9.939, 6.38], [6.915, 8.298, 12.27], [8.043, 7.101, 6.446], [4.135, 0.591, 10.457], [4.951, 3.144, 5.707], [3.866, 0.668, 8.861], [1.1, 3.578, 8.723], [8.564, 9.489, 8.812], [5.426, 1.963, 6.724], [9.772, 8.138, 10.81], [10.336, 1.094, 13.295], [9.339, 2.092, 8.451], [1.422, 2.11, 6.616], [8.844, 5.83, 5.849], [1.598, 0.598, 7.196], [7.18, 8.619, 10.705], [3.735, 1.199, 11.897], [5.522, 7.484, 12.228], [9.036, 8.365, 6.508], [4.211, 5.321, 11.789], [6.899, 2.22, 7.289], [7.228, 4.489, 13.167], [2.257, 0.732, 8.675], [5.551, 6.111, 11.366], [8.642, 9.233, 10.374], [7.51, 6.721, 7.943], [4.508, 1.939, 8.078], [8.569, 0.456, 6.554], [10.088, 5.809, 11.983], [9.709, 7.345, 12.234], [5.689, 4.797, 7.47], [1.728, 7.312, 15.69], [2.621, 10.382, 6.161], [6.006, 6.187, 8.242], [9.541, 4.578, 6.565], [8.461, 1.982, 7.07], [0.75, 3.863, 13.17], [5.631, 6.178, 9.787], [6.905, 5.331, 11.827], [9.264, 9.726, 7.344], [4.167, 3.991, 12.668], [1.709, 3.779, 14.502], [1.624, 3.633, 7.17], [2.348, 0.658, 12.533], [1.346, 0.838, 13.806], [5.227, 0.574, 5.909], [8.182, 7.415, 12.808], [0.638, 4.596, 6.306], [1.822, 2.13, 14.757], [5.017, 7.252, 7.521], [1.41, 10.101, 14.856], [5.766, 1.155, 14.301], [9.304, 4.631, 8.198], [4.519, 5.859, 5.372], [5.155, 7.275, 5.895], [0.322, 10.137, 7.389], [6.985, 9.64, 13.115], [4.934, 0.99, 12.938], [6.736, 7.377, 5.511], [0.137, 8.086, 13.329], [4.384, 8.617, 5.474], [4.37, 9.854, 8.02], [8.614, 3.727, 12.859], [9.964, 3.53, 10.696], [10.016, 4.213, 12.169], [8.979, 3.137, 6.048], [4.185, 9.453, 17.094], [10.008, 3.449, 9.083], [3.618, 2.816, 11.74], [7.344, 1.543, 13.909], [3.644, 2.836, 23.108], [3.523, 3.416, 18.771], [8.887, 1.425, 22.622], [3.646, 1.463, 24.582], [1.897, 3.954, 22.806], [10.476, 7.853, 20.917], [0.145, 2.839, 23.103], [7.092, 2.599, 20.947], [5.41, 1.289, 20.557], [5.426, 10.409, 18.992], [5.392, 1.425, 22.622], [3.642, 6.723, 24.553], [3.722, 1.58, 17.428], [0.145, 10.455, 20.589], [8.933, 10.274, 18.812], [1.899, 9.21, 22.794], [5.381, 6.432, 20.501], [6.884, 4.25, 17.08], [7.144, 4.284, 24.626], [5.015, 6.772, 15.446], [3.641, 4.281, 24.628], [0.148, 8.094, 23.074], [5.392, 5.432, 24.192], [8.893, 3.951, 22.811], [3.707, 4.576, 17.081], [3.65, 9.52, 24.612], [8.897, 0.169, 24.2], [0.109, 8.792, 19.15], [5.392, 3.951, 22.816], [0.146, 4.284, 24.621], [7.147, 8.09, 23.078], [7.194, 3.633, 18.993], [0.144, 6.723, 24.546], [5.39, 6.678, 22.6], [3.599, 2.512, 20.809], [8.927, 6.511, 20.546], [5.402, 9.208, 22.797], [1.897, 6.683, 22.596], [0.188, 2.481, 20.951], [7.174, 1.361, 17.14], [7.142, 1.466, 24.583], [0.149, 9.521, 24.612], [0.146, 1.465, 24.573], [8.959, 1.14, 20.55], [3.648, 8.091, 23.076], [7.142, 6.724, 24.554], [8.814, 0.238, 16.806], [3.841, 7.792, 20.824], [7.211, 5.36, 20.005], [9.512, 6.89, 15.637], [8.888, 6.68, 22.596], [7.151, 9.52, 24.617], [5.6, 7.794, 18.918], [4.482, 4.91, 19.762], [8.804, 7.76, 18.942], [1.896, 5.432, 24.184], [9.327, 4.839, 17.8], [7.142, 2.837, 23.109], [10.126, 5.005, 20.455], [7.235, 9.086, 19.292], [8.894, 5.431, 24.187], [7.094, 6.82, 17.032], [7.131, 7.793, 20.97], [5.399, 0.169, 24.201], [1.9, 1.427, 22.62], [0.112, 3.689, 19.165], [8.897, 9.208, 22.795], [1.9, 0.169, 24.198], [5.572, 10.355, 15.235], [1.876, 1.026, 20.559], [3.779, 9.07, 19.279], [3.636, 7.14, 17.739], [1.945, 9.876, 18.864], [1.055, 7.138, 18.283], [8.878, 2.533, 19.062], [1.708, 0.694, 16.948], [8.292, 5.615, 16.444], [5.237, 4.459, 15.64], [5.497, 2.542, 18.888], [3.272, 4.18, 14.016], [3.662, 10.495, 20.728], [8.584, 0.279, 13.286], [1.358, 4.672, 15.768], [6.809, 9.322, 17.19], [10.493, 9.287, 16.958], [9.04, 9.853, 14.878], [0.259, 8.313, 15.268], [7.408, 5.097, 14.662], [5.398, 0.669, 17.021], [1.69, 2.176, 18.876], [10.231, 1.51, 16.754], [5.267, 2.214, 15.43], [5.7, 3.772, 13.314], [2.156, 6.053, 17.229], [8.834, 0.007, 11.377], [7.21, 0.051, 20.719], [1.799, 4.684, 18.614], [5.352, 7.862, 16.864]]}, "structure_after_r2SCAN": {"cell_angstrom": [10.5, 10.5, 30.0], "elements": "Si O Si Si Si O O Si O O Si O O O O O Si O Si O O O O Si O Si Si O O O O Si O O O Si Si Si O O O Si Si Si Si O Si O O O O O O Si O O Si O O O O O O O O O Si O O Si O O Hf Hf O O O O Hf O Hf O O O O O O O Hf O O O O Hf Hf O O O Hf Hf O O Hf Hf O O O Hf O O O O O O O Hf Hf O Hf O O O O O O O O Hf O Hf O Hf Hf O O Hf O Hf O Hf O Hf Hf O O O O Y Ta Y O O O Ta O O O O Ta O Ta O O O O Ta O O O Ta", "tags": "00010100000110000111010101100011010000111011011010101100001101001110101121222121112211121121222212212221221122112221221111221112121121122122111111111111111111111111111111", "positions_angstrom": [[4.517, 4.554, 6.363], [3.075, 4.313, 7.056], [4.161, 9.939, 6.38], [6.75, 8.213, 12.174], [8.043, 7.101, 6.446], [4.088, 0.516, 10.453], [4.951, 3.144, 5.707], [3.866, 0.668, 8.861], [1.1, 3.578, 8.723], [8.564, 9.489, 8.812], [5.426, 1.963, 6.724], [9.633, 7.954, 10.754], [10.169, 0.918, 13.308], [9.339, 2.092, 8.451], [1.422, 2.11, 6.616], [8.844, 5.83, 5.849], [1.598, 0.598, 7.196], [7.062, 8.522, 10.61], [3.567, 1.058, 11.888], [5.372, 7.376, 12.153], [9.036, 8.365, 6.508], [4.083, 5.168, 11.732], [6.899, 2.22, 7.289], [7.052, 4.256, 13.137], [2.257, 0.732, 8.675], [5.424, 5.977, 11.347], [8.552, 9.112, 10.352], [7.51, 6.721, 7.943], [4.508, 1.939, 8.078], [8.569, 0.456, 6.554], [9.875, 5.648, 12.029], [9.534, 7.203, 12.199], [5.689, 4.797, 7.47], [1.498, 7.048, 15.671], [2.621, 10.382, 6.161], [6.006, 6.187, 8.242], [9.541, 4.578, 6.565], [8.461, 1.982, 7.07], [0.577, 3.669, 13.144], [5.598, 6.087, 9.773], [6.75, 5.183, 11.854], [9.264, 9.726, 7.344], [3.994, 3.844, 12.627], [1.549, 3.552, 14.452], [1.624, 3.633, 7.17], [2.184, 0.462, 12.49], [1.185, 0.621, 13.78], [5.227, 0.574, 5.909], [8.006, 7.339, 12.743], [0.638, 4.596, 6.306], [1.674, 1.917, 14.711], [5.017, 7.252, 7.521], [1.212, 9.876, 14.822], [5.572, 0.937, 14.315], [9.304, 4.631, 8.198], [4.519, 5.859, 5.372], [5.155, 7.275, 5.895], [0.322, 10.137, 7.389], [6.783, 9.56, 13.011], [4.747, 0.858, 12.945], [6.736, 7.377, 5.511], [-0.021, 7.916, 13.288], [4.384, 8.617, 5.474], [4.37, 9.854, 8.02], [8.43, 3.493, 12.764], [9.912, 3.441, 10.677], [9.849, 4.053, 12.168], [8.979, 3.137, 6.048], [3.92, 9.119, 17.018], [10.008, 3.449, 9.083], [3.409, 2.671, 11.716], [7.148, 1.386, 13.976], [3.335, 2.384, 23.063], [3.224, 3.04, 18.717], [8.578, 0.973, 22.578], [3.337, 1.011, 24.537], [1.588, 3.502, 22.761], [10.18, 7.439, 20.866], [-0.164, 2.387, 23.058], [6.778, 2.187, 20.901], [5.098, 0.878, 20.518], [5.127, 10.02, 18.954], [5.084, 0.973, 22.577], [3.333, 6.271, 24.508], [3.43, 1.228, 17.371], [-0.158, 10.052, 20.558], [8.645, 9.911, 18.776], [1.59, 8.758, 22.749], [5.105, 6.042, 20.451], [6.7, 3.941, 17.071], [6.836, 3.832, 24.581], [4.776, 6.453, 15.375], [3.332, 3.829, 24.583], [-0.161, 7.642, 23.029], [5.084, 4.98, 24.147], [8.584, 3.499, 22.766], [3.464, 4.221, 17.044], [3.341, 9.068, 24.567], [8.588, -0.283, 24.155], [-0.181, 8.416, 19.127], [5.083, 3.499, 22.771], [-0.162, 3.832, 24.576], [6.838, 7.638, 23.033], [6.851, 3.24, 18.965], [-0.165, 6.271, 24.501], [5.081, 6.226, 22.555], [3.3, 2.103, 20.756], [8.635, 6.114, 20.5], [5.093, 8.756, 22.752], [1.588, 6.231, 22.551], [-0.117, 2.071, 20.891], [6.91, 1.03, 17.148], [6.833, 1.014, 24.538], [-0.16, 9.069, 24.567], [-0.163, 1.013, 24.528], [8.66, 0.766, 20.5], [3.34, 7.639, 23.031], [6.833, 6.272, 24.51], [8.571, -0.043, 16.795], [3.553, 7.377, 20.754], [6.925, 4.976, 19.944], [9.274, 6.659, 15.583], [8.58, 6.228, 22.552], [6.842, 9.068, 24.572], [5.323, 7.408, 18.861], [4.246, 4.498, 19.7], [8.53, 7.375, 18.885], [1.587, 4.98, 24.14], [9.213, 4.512, 17.654], [6.833, 2.385, 23.064], [9.806, 4.596, 20.364], [6.953, 8.699, 19.242], [8.585, 4.979, 24.142], [6.838, 6.497, 16.979], [6.836, 7.392, 20.913], [5.09, -0.283, 24.156], [1.591, 0.975, 22.576], [-0.178, 3.301, 19.074], [8.588, 8.756, 22.75], [1.591, -0.283, 24.153], [5.37, 10.099, 15.194], [1.578, 0.622, 20.516], [3.488, 8.671, 19.232], [3.384, 6.784, 17.672], [1.664, 9.513, 18.838], [0.811, 6.814, 18.245], [8.559, 2.191, 19.018], [1.445, 0.336, 16.935], [8.094, 5.329, 16.409], [5.042, 4.182, 15.642], [5.188, 2.118, 18.825], [3.089, 4.018, 13.972], [3.367, 10.08, 20.695], [8.399, 0.144, 13.294], [1.145, 4.428, 15.714], [6.528, 8.984, 17.148], [10.247, 9.006, 16.923], [8.81, 9.639, 14.836], [0.047, 8.045, 15.234], [7.262, 4.805, 14.642], [5.129, 0.341, 17.011], [1.403, 1.804, 18.836], [9.981, 1.23, 16.771], [5.032, 1.96, 15.451], [5.513, 3.575, 13.277], [1.892, 5.701, 17.196], [8.741, -0.162, 11.4], [6.915, -0.351, 20.668], [1.53, 4.324, 18.568], [5.089, 7.528, 16.81]]}, "run_times": ["melt and quench of 2 cells with the learned potential PET-MAD, 64 runs (170 atoms): 2,291 to 6,774 s each on 4 vCPUs (AMD EPYC, Intel Xeon).", "r²SCAN relaxation, 128 runs (170 atoms): 118 to 1,296 s each on 16 vCPUs (AMD EPYC, Intel Xeon).", "HSE06 single point, 4 runs (170 atoms): 442 to 1,157 s each on 16 vCPUs (AMD EPYC)."]}